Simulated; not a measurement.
{"formula": "Ag3SbSe4", "space_group": "Pmn2_1", "property": "point defect", "of": {"defect": "F on Se's site", "site_is_one_of": [["Se", "2a", 0, 0.0964, 0.5783], ["Se", "2a", 0, 0.8192, 0.0285], ["Se", "4b", 0.2454, 0.6238, 0.5025]]}, "method": {"name": "r²SCAN+rVV10 supercell at one k-point, searched from several starting structures in PBEsol, corrected for its size, and set against HSE06's band edges", "program": "VASP 6.6.1, with our DFT code for the band edges and the permittivity, and pydefect 0.10.1 for the correction"}, "notes": ["Charges from +1 to −1 were calculated, in a supercell of 48 atoms whose images lie 10.2 Å apart. There, at one mean-value k-point, away from Γ, VASP relaxed twelve defect structures with PBEsol, and then, with r²SCAN+rVV10, the best at each charge that the defect held. A relaxation stops, often at its first step in the second functional, once it is predicted to gain under 4 meV more in the first or 8 meV in the second, and that gain is counted. One that runs out of steps may have up to 50 meV left. The size correction (after Kumagai and Oba) uses a static permittivity of 11.6 to 12.3 by axis, from our DFT code's perturbation theory with r²SCAN. That functional gives this crystal a direct gap of only 0.37 eV, so the permittivity is a rough one, from a coarse k-mesh that avoids the points of high symmetry.", "Only the nearest neighbours are listed, so longer bonds may be left out.", "The remaining notes are on the crystal's structure and ground state.", "r²SCAN+rVV10 puts Cu's and Ag's filled d levels too high, so such a compound's gap is typically 0.6 to 1.1 eV too narrow, and can close."], "caution": "Some of these results are doubtful; see the notes after them.", "structure": {"cell": {"a": 8.137, "b": 7.531, "c": 6.805}, "sites": [["Ag", "2a", 0, 0.1641, 0], ["Ag", "4b", 0.203, 0.2804, 0.3669], ["Sb", "2a", 0, 0.8039, 0.3981], ["Se", "2a", 0, 0.0964, 0.5783], ["Se", "2a", 0, 0.8192, 0.0285], ["Se", "4b", 0.2454, 0.6238, 0.5025]], "relaxed_in": "r²SCAN+rVV10", "starting_structure": "a guess, made by putting other elements into another crystal's structure, and relaxing or resizing it with learned potentials"}, "values": {"stable_charges": null, "transition_levels": null, "formation_energy_with_fermi_level_at_valence_band_top_eV": null, "formation_energy_with_fermi_level_in_mid_gap_eV": null}, "ground_state": {"method": "r²SCAN+rVV10", "program": "our DFT code", "energy_above_hull_meV_per_atom": 46, "magnetic_order": "none"}, "notes_on_the_results": {"notes": ["The band edges are HSE06's, by our DFT code, 0.9 eV apart. Aligned by the mean electrostatic potential, HSE06's valence-band top lies 0.34 eV below r²SCAN+rVV10's, and its conduction-band bottom 0.21 eV above r²SCAN+rVV10's, whose gap is 0.33 eV with the supercell's settings. These values leave out spin–orbit coupling, which hardly changes the ground state's gap. Unless it is said below, a deep level stays put while those edges move, so its depth changes by that edge's shift.", "The defect's levels aren't settled, since at a charge of 0 and −1 the whole cell rearranged. Started from the same rearrangement, the perfect supercell gains nothing that matters in PBEsol, so the rearrangement is the defect's own, and reaches too far for this cell.", "The study goes on without counting those runs of the defect, so none of the numbers below is settled. That leaves no calculated state at a charge of 0 and −1, though one there may be stable. It may lie far lower, so any formation energy below may be far too high, and any charge beyond those that were calculated is a guess. As the Fermi level rises through the gap, the defect's charge goes from +1 to 0. (+1/0) isn't settled: at a charge of 0, a state that holds its electron may be missing. It isn't known whether the defect can turn negative.", "At a charge of +1, it has 1 Sb at 1.93 Å, where Se had 1 Sb at 2.52 Å and 3 Ag at 2.62 to 2.77 Å (of which 3 Ag are now 3.24 to 4.43 Å away), and lies 0.8 Å off the site, and 2 Ag atoms have moved 1.2 to 1.4 Å away from the defect's site.", "Formation energy, not settled: 1.12 eV with the Fermi level in mid-gap (0.68 eV at the valence-band top and 1.54 eV or less at the conduction-band bottom), under the conditions of growth that favour the defect most, with chemical potentials, counted from the elements at 0 K, of −3.13 eV for F and −0.05 eV for Se, in equilibrium with solid AgSe₂ (structure by analogy), solid Ag₂Se from the Materials Project, solid AgSbSe₂ (structure by analogy) and solid SbF₃ from the Materials Project. These energies put the crystal 46 meV per atom above its competing phases of other formulas, so it is taken as level with them, which narrows the chemical potentials' range or fixes them.", "At a charge of 0 and −1 at least one starting structure didn't settle, or rearranged the whole cell, and is left out. It didn't settle on every site, so a lower one may have been missed.", "These further numbers aren't settled. States at a charge of 0 and −1 aren't counted, since the whole cell rearranged. If they are counted, then by r²SCAN+rVV10's own states, at +1, 0 and −1, (+1/−1) lies 0.23 eV below the conduction-band bottom, (+1/0) lies 0.18 eV inside the conduction band and the uncounted state at a charge of 0 misses being stable by 0.42 eV. A carrier in a wide orbital is counted from its band edge there, and moves with it from r²SCAN to HSE06. The energy of so spread an electron depends on the cell. At its one k-point, the perfect crystal's lowest empty level lies 0.62 eV above the conduction-band bottom.", "The test by which the rearrangement is called the defect's own counts from a perfect supercell that had already rearranged with no defect. By PBEsol, that cell's atoms had moved by 0.26 Å in the root mean square, and it had fallen by 0.39 eV (8 meV per atom). So at the search's rough settings the crystal itself isn't stable, and the rearrangement may not be the defect's own.", "The remaining notes are on the crystal's structure and ground state.", "The crystal's relaxation moved far from the starting structure.", "The ground state's band edges weren't searched for again with spin–orbit coupling, so its gap with that may be too wide."], "on_the_method": {"known_error": "Twenty donors' levels were 0.15 eV from measured ones on average, but the seven deeper than 0.1 eV were 0.4 off and the worst 1.4; formation energies were 0.5 eV off for Schottky and Frenkel pairs, nearly all in halides, and a like calculation of neutral oxygen vacancies was 0.8 eV off."}}, "run_times": {"this_property": ["Our DFT code, r²SCAN single point, 2 runs (16 atoms): 21 s (24 k-points) and 41 s (96 k-points) on 4 vCPUs (AMD EPYC).", "Our DFT code, r²SCAN single point with band energies (16 atoms, 54 k-points, bands at 63 k-points): 28 s on 16 vCPUs (AMD EPYC).", "Our DFT code, r²SCAN single point with band energies, 2 runs (16 atoms, 54 k-points): 34 s (bands at 9 k-points) and 35 s (bands at 7 k-points) on 4 vCPUs (AMD EPYC).", "Our DFT code, HSE06 single point with band energies (16 atoms, 36 k-points, bands at 2 k-points): 5.0 min on 16 vCPUs (AMD EPYC).", "Our DFT code, HSE06 single point (16 atoms, 36 k-points): 5.2 min on 16 vCPUs (AMD EPYC).", "Our DFT code, r²SCAN single point with band energies (16 atoms, 54 k-points, bands at 4 k-points): 24 s on 4 vCPUs (AMD EPYC).", "Our DFT code, r²SCAN DFPT permittivity and Born charges with their ground state (16 atoms, 24 k-points): 6.6 min on 16 vCPUs (AMD EPYC).", "Our DFT code, r²SCAN DFPT Γ-point phonons with their ground state (16 atoms, 24 k-points): 52 min on 16 vCPUs (AMD EPYC).", "pydefect, finite-size charge corrections, 12 runs: 2 to 4 s each on 4 vCPUs, summing to 36 s.", "Its runs, timed or not, include those on the perfect crystal, and any on an element, but not those behind its hull of competing phases."]}}